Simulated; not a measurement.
{"formula": "TlCaYCl6", "space_group": "P-31c", "property": "orbital make-up of the electronic states", "method": {"name": "r²SCAN+rVV10, with Löwdin's projections of the states", "program": "our DFT code", "known_error": "In our tests on 61 crystals, our DFT code and VASP agreed within 0.05 eV on a centre and 1 point on a share nine times in ten, but another choice of orbitals often changes a share by 10 to 60% of itself, and typically moves a centre by 0.1 eV, or by 0.3 for an early metal's d and 0.7 for a metal's p."}, "notes": ["Our DFT code projects the states on free atoms' orbitals, made orthogonal by Löwdin's method, and our own script averages over energy, so counts and shares are approximate.", "A shell's centre is the mean energy of the middle 80% of its filled states, over all its element's atoms, and its marks are the means around their 10% and 90% points. Its count includes its share of the bonds, so a formally empty shell has one too.", "Energies are from the valence-band top, and states are counted down to −17 eV. A shell may have gaps between its marks, so its centre is a mean and needn't be a level. Weight in a distant band can pull a mark far out, and the centre too.", "The shares of the highest filled and the lowest empty state are means over any states that are degenerate with them. Those within 0.3 eV can differ, since a flatter band nearby can outweigh that state.", "The rest of the states lies in shells that aren't named, such as most elements' outer s, or in no orbital, as between the atoms. Most metals' empty p shells aren't projected on, so their neighbours' counts and shares take in part of that weight.", "The empty d shell of Ca is projected on for the shares, and not for the counts.", "The d shells of Ca and Y are wide enough to take in part of the neighbours' states, so their weight in the filled states can be too high.", "These states are calculated without spin–orbit coupling, which would split Tl 6p.", "The remaining notes are on the crystal's structure and ground state.", "The gap of a halide in r²SCAN+rVV10 is typically 25 to 35% too narrow, by our tests.", "With spin–orbit coupling a gap in r²SCAN+rVV10 is usually too narrow, so it needn't be nearer the real one than the gap without."], "values": {"filled_shells": {"Tl 6s": {"electrons_per_atom": 2.0, "centre_eV": -2.71, "lower_mark_eV": -4.2, "upper_mark_eV": -0.4}, "Tl 6p": {"electrons_per_atom": 0.7, "centre_eV": null, "lower_mark_eV": null, "upper_mark_eV": -1.6}, "Y 4d": {"electrons_per_atom": 1.6, "centre_eV": null, "lower_mark_eV": null, "upper_mark_eV": -1.7}, "Cl 3p": {"electrons_per_atom": 5.5, "centre_eV": -1.94, "lower_mark_eV": -2.9, "upper_mark_eV": -1.1}}, "shares_within_0.3_eV_of_the_valence_band_top_percent": {"Cl 3p": 64, "Tl 6s": 33, "Y 4d": 1, "Ca 3d": 1, "the rest": 2}, "shares_within_0.3_eV_of_the_conduction_band_bottom_percent": {"Y 4d": 65, "Tl 6p": 18, "Cl 3p": 6, "Ca 3d": 6, "the rest": 6}, "shares_of_the_highest_filled_state_percent": {"Cl 3p": 66, "Tl 6s": 32, "the rest": 1}, "shares_of_the_lowest_empty_state_percent": {"Y 4d": 60, "Tl 6p": 25, "Ca 3d": 6, "Cl 3p": 3, "the rest": 5}}, "structure": {"cell": {"a": 7.049, "c": 13.016}, "sites": [["Tl", "2b", 0, 0, 0], ["Ca", "2c", "1/3", "2/3", 0.25], ["Y", "2d", "2/3", "1/3", 0.25], ["Cl", "12i", 0.0091, 0.3795, 0.6339]], "relaxed_in": "r²SCAN+rVV10", "starting_structure": "a calculated one from the Alexandria database"}, "ground_state": {"method": "r²SCAN+rVV10", "program": "our DFT code", "energy_above_hull_meV_per_atom": 33, "magnetic_order": "none"}, "notes_on_the_results": {"notes": ["Part of Tl 6p lies far down, among the s bands, which pull its lower mark down to −14.1 eV, and can pull its centre too, which comes out at −4.87 eV, so neither is given as a value.", "Part of Y 4d lies far down, among the s bands, which pull its lower mark down to −14.1 eV, and can pull its centre too, which comes out at −3.92 eV, so neither is given as a value."]}, "run_times": {"this_property": ["Our DFT code, r²SCAN+rVV10 single point with density of states, 2 runs (18 atoms, 48 k-points, 405-point k-mesh for the density of states): 36 to 54 s each on 16 vCPUs (Intel Xeon).", "Of these, the runs added for the analysis of the shells (methods run: r²SCAN+rVV10) used 9.6 vCPU-minutes.", "Of these, the runs added for the analysis of the band edges (methods run: r²SCAN+rVV10) used 14 vCPU-minutes.", "A calculation may also rest on runs that weren't added for it."]}}